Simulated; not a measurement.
{"formula": "Ca3ZrNb2N6", "space_group": "C2/m", "property": "Bader charges", "method": {"name": "r²SCAN, with Bader's analysis of the density", "program": "our DFT code", "known_error": "In our tests on over 100 crystals, our DFT code's and VASP's mean charges of an element differed by 0.01 e in the median, and by about 0.3 e at most, in perchlorates, where our DFT code's match a calculation with all the electrons."}, "notes": ["A Bader charge is not an oxidation state: in a salt it's usually smaller, and in an alloy it also counts how the atoms share the space.", "Our own script averages the atoms' charges, and gives any maximum of the density on a bond between two like atoms of a non-metal or metalloid to those atoms.", "Electrons between the atoms, as in an electride, count as an atom's unless the density has a maximum there."], "values": {"mean_charges_e": {"Ca": 1.39, "Zr": 2.22, "Nb": 2.2, "N": -1.8}, "mean_basin_volumes_Å3": {"Ca": 11.3, "Zr": 10.9, "Nb": 10.9, "N": 13.8}}, "structure": {"cell": {"a": 5.574, "b": 9.651, "c": 5.856, "beta": 108.49}, "sites": [["Ca", "2a", 0, 0, 0], ["Ca", "4g", 0, 0.3331, 0], ["Zr", "2d", 0, 0.5, 0.5], ["Nb", "4h", 0, 0.1666, 0.5], ["N", "4i", 0.2305, 0, 0.714], ["N", "8j", 0.2416, 0.3297, 0.7139]], "relaxed_in": "r²SCAN", "starting_structure": "a calculated one from the Alexandria database"}, "ground_state": {"method": "r²SCAN", "program": "our DFT code", "energy_above_hull_meV_per_atom": 23, "magnetic_order": "none"}, "run_times": {"this_property": ["Our DFT code, r²SCAN single point with Bader charges (12 atoms, 648 k-points): 13 s on 16 vCPUs (AMD EPYC)."]}}